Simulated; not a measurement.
{"series": "AlH(CH3)2* → AlH(CH3)* + CH3* on IrAl(110)", "what_changes": "the layer that covers the face", "about": "These values are gathered from the members' own records, and the series may have further members that aren't given here. A pair of members is compared in the methods that have both. The methods disagree on it if two put it in opposite orders, each by more than any stated margin, and it's otherwise too close to tell if one is within that margin. Signs are counted likewise. A percentage is null where the mean size is within the margin. Agreement between methods doesn't show that they're right.", "quantities": [{"quantity": "the top above the free molecule, in eV", "methods_and_checks": ["Plane-wave PAW DFT. rev-vdW-DF2 made the structures and vibrations, from starts that learned potentials proposed, and r²SCAN+rVV10, optB88-vdW and RPBE are single points on those structures. optB88-vdW is close kin to rev-vdW-DF2, so their agreement shows little. RPBE has no dispersion, so it binds large fragments too weakly, to the slab and to each other. A star marks what is adsorbed. Energies are electronic, with no zero-point energy unless they say so. PET-MAD ran with D3 dispersion. A covered cell keeps its whole layer, and no barrier to getting through that is counted. Against 15 barriers of small molecules on Ru, Rh, Ir and NiAl, derived from measurements (three are those of functionals that match molecular beams, one of them RPBE), the mean absolute error was 0.41 eV (46% of the mean size) in rev-vdW-DF2, 0.50 (55%) in r²SCAN+rVV10, 0.35 (39%) in optB88-vdW and 0.16 (18%) in RPBE. On average rev-vdW-DF2 put the 7 from the gas 0.56 eV (77%) too low, the 5 splittings on the surface 0.29 eV (31%) too low and the 3 recombinations 0.28 eV (22%) too high. In rev-vdW-DF2, 29 differences between them of over 0.2 eV (0.87 on average) were 58% off, and 86% had the right sign. So rev-vdW-DF2 missed our pass mark (0.2 eV and 25%, with differences under 50% off and 85% right in sign). RPBE met it. Trends between faces are barely tested. No measured case had a halogen, a precursor or a large ligand, or was on Mo or a silicide. That check is of clean faces. Among spectators only two values were checked, water's binding among O on Ru and CO's barrier to burning among O on Rh (with 0.44 of a layer, against the measured 0.5), and the mean absolute error was 0.18 eV (20% of the mean size) in rev-vdW-DF2, 0.33 (37%) in r²SCAN+rVV10, 0.18 (21%) in optB88-vdW and 0.27 (30%) in RPBE. These are too few for a pass."], "members": [{"member": "none", "rev-vdW-DF2": -2.49, "r²SCAN+rVV10": -2.95, "optB88-vdW": -2.36, "RPBE": -1.63}, {"member": "CH2CHCH2*, 3 in the cell, or 2.9 a nm²", "note": "Its own record lists doubts.", "rev-vdW-DF2": -1.67, "r²SCAN+rVV10": -1.95, "optB88-vdW": -1.65, "RPBE": -0.39}, {"member": "PF3*, 3 in the cell, or 2.9 a nm²", "note": "Its own record lists doubts. ", "rev-vdW-DF2": -2.23, "r²SCAN+rVV10": -2.73, "optB88-vdW": -2.17, "RPBE": -1.0}, {"member": "Al*, 4 in the cell, or 3.9 a nm²", "note": "The saddle's mode hardly changes the reacting Al–C distance, so it's mainly another motion, such as a turn, a slide or an approach to the slab. Its own record lists doubts.", "rev-vdW-DF2": -1.12, "r²SCAN+rVV10": -1.48, "optB88-vdW": -1.1, "RPBE": -0.67}, {"member": "CH3*, 8 in the cell, or 7.8 a nm²", "note": "Its own record lists doubts. ", "rev-vdW-DF2": 1.16, "r²SCAN+rVV10": 1.05, "optB88-vdW": 1.06, "RPBE": 2.78}, {"member": "Cl*, 8 in the cell, or 7.8 a nm²", "note": "Its own record lists doubts. ", "rev-vdW-DF2": -0.99, "r²SCAN+rVV10": -1.51, "optB88-vdW": -0.97, "RPBE": 0.3}, {"member": "F*, 10 in the cell, or 9.8 a nm²", "note": "Its own record lists doubts. ", "rev-vdW-DF2": -3.88, "r²SCAN+rVV10": -4.44, "optB88-vdW": -3.72, "RPBE": -2.72}, {"member": "Ir*, 16 in the cell, or 15.6 a nm²", "note": "Its own record lists doubts.", "rev-vdW-DF2": -2.95, "r²SCAN+rVV10": -3.37, "optB88-vdW": -2.85, "RPBE": -1.96}], "agreement": {"margin": 0.05, "all methods but RPBE": {"on_each_member's_sign": {"agree": 8, "disagree": 0}, "on_each_pair's_order": {"agree": 27, "disagree": 0, "too_close_to_tell": 1}}, "all methods": {"on_each_member's_sign": {"agree": 7, "disagree": 1}, "on_each_pair's_order": {"agree": 26, "disagree": 1, "too_close_to_tell": 1}}, "r²SCAN+rVV10 against rev-vdW-DF2": {"on_each_member's_sign": {"agree": 8, "disagree": 0}, "on_each_pair's_order": {"agree": 27, "disagree": 0, "too_close_to_tell": 1}, "mean_difference": -0.401, "mean_absolute_difference_as_percent_of_the_mean_size": 19.5, "mean_absolute_difference_in_changes_between_members_as_percent_of_their_mean_size": 9.7}, "optB88-vdW against rev-vdW-DF2": {"on_each_member's_sign": {"agree": 8, "disagree": 0}, "on_each_pair's_order": {"agree": 28, "disagree": 0}, "mean_difference": 0.0513, "mean_absolute_difference_as_percent_of_the_mean_size": 3.7, "mean_absolute_difference_in_changes_between_members_as_percent_of_their_mean_size": 5.3}, "RPBE against rev-vdW-DF2": {"on_each_member's_sign": {"agree": 7, "disagree": 1}, "on_each_pair's_order": {"agree": 27, "disagree": 1}, "mean_difference": 1.11, "mean_absolute_difference_as_percent_of_the_mean_size": 53.9, "mean_absolute_difference_in_changes_between_members_as_percent_of_their_mean_size": 22.7}}}]}